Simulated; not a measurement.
{"formula": "C12H16Cl3N8Rh", "space_group": "P-1", "property": "relaxed structure and formation energy", "method": {"name": "r²SCAN+rVV10", "program": "dft", "known_error": "On molecular and organic crystals with hydrogen in our tests, none with a Hubbard U, it put 14 formation energies 0.1 eV per atom below their measured enthalpies, and made volumes 5% too small, on average. Its competing phases and elements may have used any of our builds. Put on one zero, their energies agreed within 0.13 meV per atom in nine of ten, but about one magnetic run in fifty ended in another state."}, "notes": ["The hull is built from a list of measured and predicted phases of these elements, in the same method. Most of those were relaxed by a learned potential and then loosely by DFT, which in a few left the potential's cell as it was.", "In our tests the cohesive energies of 22 transition metals missed by 0.4 eV per atom on average, and a compound carries its elements' errors in proportion.", "The formation energy leaves out zero-point energy, which matters with so much hydrogen, and in our tests those of compounds rich in N–H bonds lay 0.06 to 0.19 eV per atom below their measured enthalpies.", "The cohesive energy is relative to free atoms, and not to free molecules.", "An organic compound can lie far above the hull and still keep, since its bonds change only over high barriers.", "The groups are judged by their atoms' distances, and leave out bonds to metals.", "A label such as Rh1 counts that element's sites, in the structure's order.", "The formation energy is relative to fcc Rh, graphite, N₂ molecules, H₂ molecules and Cl₂ molecules.", "Our list of phases has no other structure of this formula, so none was compared.", "In a crystal of molecules, the gap in r²SCAN+rVV10 was typically 35 to 45% narrower than by G₀W₀ in our tests."], "values": {"formation_energy_eV_per_atom": -0.137, "energy_above_hull_meV_per_atom": 250, "cohesive_energy_eV_per_atom": 4.59, "band_gap_eV": 2.73, "gap_is_direct": true, "least_direct_gap_eV": 2.73, "density_g_per_cm3": 1.88, "volume_Å3_per_atom": 10.66, "magnetic_order": "none", "covalent_groups_of_non_metals_per_formula_unit": {"C3H4N2": 4}, "dimensions_of_bonding": 0, "is_polar": false, "nearest_neighbours_Å": {"N–H": 1.02, "C–H": 1.07, "C–N": 1.34, "Rh–N": 2.04, "H–Cl": 2.11, "Rh–Cl": 2.34}, "neighbours": {"Rh1 and Rh2": "4 N at 2.04 Å and 2 Cl at 2.34 to 2.35 Å [RhN₄Cl₂ octahedron, angles 87 to 93°]", "C1, C3, C4, C6, C7, C9, C11 and C12": "1 H at 1.08 Å, 1 N at 1.34 Å and 1 C at 1.38 to 1.40 Å (N–C–C 107 to 110°)", "C2, C5, C8 and C10": "1 H at 1.07 to 1.08 Å and 2 C at 1.38 to 1.40 Å (C–C–C 105°)", "N1, N2, N6 and N8": "1 C at 1.34 Å, 1 N at 1.34 to 1.35 Å (C–N–N 106 to 107°) and 1 Rh at 2.04 Å", "N3, N4, N5 and N7": "1 H at 1.02 to 1.03 Å, 1 C at 1.34 Å and 1 N at 1.34 to 1.35 Å (C–N–N 111°)", "H1, H2, H3, H4, H5, H6, H9, H10, H11, H13, H14 and H15": "1 C at 1.07 to 1.08 Å", "H7 and H8": "1 N at 1.02 Å, facing 1 Cl at 2.32 to 2.36 Å (N–H···Cl 123 to 143°)", "H12 and H16": "1 N at 1.03 Å, facing 1 Cl at 2.11 to 2.22 Å (N–H···Cl 152 to 158°)", "Cl1 and Cl2": "1 Rh at 2.34 to 2.35 Å", "Cl3": "1 H at 2.11 Å"}, "lowest_mixture_of_other_formulas": [{"formula": "Rh(NH3)5Cl3", "space_group": "Pnma", "share_of_atoms": 0.6, "formation_energy_eV_per_atom": -0.618}, {"formula": "C", "share_of_atoms": 0.287}, {"formula": "C3H6N6", "space_group": "P2_1/c", "share_of_atoms": 0.062, "formation_energy_eV_per_atom": -0.23}, {"formula": "N2", "space_group": "P4_2/mnm", "share_of_atoms": 0.05, "formation_energy_eV_per_atom": -0.047, "structure_is_from": "the Materials Project"}], "energy_above_that_mixture_meV_per_atom": 250}, "structure": {"cell": {"a": 7.828, "b": 8.283, "c": 14.426, "alpha": 101.93, "beta": 91.58, "gamma": 110.39}, "sites": [["Rh", "1a", 0, 0, 0], ["Rh", "1f", 0.5, 0, 0.5], ["C", "2i", 0.0138, 0.5017, 0.881], ["C", "2i", 0.0299, 0.3902, 0.5796], ["C", "2i", 0.0676, 0.1194, 0.7333], ["C", "2i", 0.0702, 0.5394, 0.3579], ["C", "2i", 0.0979, 0.0205, 0.2941], ["C", "2i", 0.095, 0.771, 0.4726], ["C", "2i", 0.145, 0.0834, 0.212], ["C", "2i", 0.1907, 0.575, 0.926], ["C", "2i", 0.2092, 0.7451, 0.9753], ["C", "2i", 0.3929, 0.7433, 0.7289], ["C", "2i", 0.4014, 0.9114, 0.773], ["C", "2i", 0.4313, 0.7529, 0.6359], ["N", "2i", 0.0162, 0.9872, 0.1393], ["N", "2i", 0.0536, 0.7733, 0.9607], ["N", "2i", 0.0636, 0.3757, 0.0976], ["N", "2i", 0.1115, 0.1359, 0.8262], ["N", "2i", 0.2441, 0.6547, 0.3739], ["N", "2i", 0.2611, 0.7976, 0.4433], ["N", "2i", 0.4406, 0.0105, 0.7081], ["N", "2i", 0.4599, 0.916, 0.624], ["H", "2i", 0.0317, 0.4174, 0.3043], ["H", "2i", 0.0645, 0.6271, 0.1633], ["H", "2i", 0.0752, 0.8687, 0.5289], ["H", "2i", 0.158, 0.2058, 0.6945], ["H", "2i", 0.1731, 0.4471, 0.5718], ["H", "2i", 0.1744, 0.0702, 0.3638], ["H", "2i", 0.1987, 0.3948, 0.1129], ["H", "2i", 0.2304, 0.2152, 0.8676], ["H", "2i", 0.2642, 0.1897, 0.2012], ["H", "2i", 0.295, 0.5172, 0.9236], ["H", "2i", 0.3257, 0.8481, 0.0189], ["H", "2i", 0.3511, 0.6448, 0.3365], ["H", "2i", 0.3699, 0.6312, 0.7603], ["H", "2i", 0.3848, 0.9684, 0.845], ["H", "2i", 0.4439, 0.6543, 0.5776], ["H", "2i", 0.4613, 0.1435, 0.7206], ["Cl", "2i", 0.3149, 0.1689, 0.0154], ["Cl", "2i", 0.3398, 0.1904, 0.5446], ["Cl", "2i", 0.4705, 0.5937, 0.2003]], "relaxed_in": "r²SCAN+rVV10", "before_relaxation": {"source": "a measured one from the Crystallography Open Database", "space_group": "P-1", "cell": {"a": 7.969, "b": 8.402, "c": 14.747, "alpha": 103.24, "beta": 90.05, "gamma": 111.29}, "sites": [["Rh", "1a", 0, 0, 0], ["Rh", "1f", 0.5, 0, 0.5], ["C", "2i", 0.0027, 0.5026, 0.8807], ["C", "2i", 0.0239, 0.3874, 0.5841], ["C", "2i", 0.0658, 0.113, 0.7388], ["C", "2i", 0.0763, 0.5392, 0.3609], ["C", "2i", 0.0968, 0.0214, 0.2856], ["C", "2i", 0.0977, 0.7721, 0.4676], ["C", "2i", 0.1459, 0.0836, 0.2063], ["C", "2i", 0.1791, 0.5775, 0.9182], ["C", "2i", 0.2033, 0.7486, 0.9674], ["C", "2i", 0.401, 0.7548, 0.7249], ["C", "2i", 0.4132, 0.9199, 0.7679], ["C", "2i", 0.4323, 0.76, 0.6333], ["N", "2i", 0.0157, 0.9877, 0.1358], ["N", "2i", 0.0487, 0.7745, 0.9581], ["N", "2i", 0.0731, 0.3773, 0.0954], ["N", "2i", 0.1114, 0.1317, 0.8289], ["N", "2i", 0.2494, 0.6521, 0.3781], ["N", "2i", 0.2638, 0.7962, 0.4435], ["N", "2i", 0.4491, 0.0166, 0.7051], ["N", "2i", 0.459, 0.9185, 0.6212], ["H", "2i", 0.033, 0.427, 0.317], ["H", "2i", 0.056, 0.615, 0.156], ["H", "2i", 0.068, 0.853, 0.486], ["H", "2i", 0.135, 0.182, 0.699], ["H", "2i", 0.151, 0.435, 0.581], ["H", "2i", 0.164, 0.064, 0.345], ["H", "2i", 0.194, 0.395, 0.114], ["H", "2i", 0.22, 0.217, 0.864], ["H", "2i", 0.253, 0.179, 0.202], ["H", "2i", 0.266, 0.524, 0.912], ["H", "2i", 0.312, 0.832, 0.002], ["H", "2i", 0.348, 0.633, 0.348], ["H", "2i", 0.376, 0.657, 0.752], ["H", "2i", 0.398, 0.96, 0.832], ["H", "2i", 0.436, 0.664, 0.585], ["H", "2i", 0.466, 0.138, 0.718], ["Cl", "2i", 0.3107, 0.1655, 0.0127], ["Cl", "2i", 0.3397, 0.1833, 0.5455], ["Cl", "2i", 0.4737, 0.5911, 0.2028]]}}, "measured": ["The calculation began from the structure of COD 2002062 (Ma et al., Acta Crystallographica C, 1993, doi:10.1107/S0108270192004293)."], "notes_on_the_results": {"notes": ["DFT reaches this structure both by itself and after a learned potential has taken the relaxation's first steps. No distortion of lower symmetry was looked for, except any that an order of spins or orbitals brings, so the crystal may be unstable against one.", "The strongest bonds, judged by their lengths, form separate RhC₁₂N₈H₁₆Cl₂ groups and single Cl atoms, and the shortest contact between those is H–Cl at 2.11 Å. Between atoms other than H it is N–Cl at 3.09 Å.", "No moments survive from a start with parallel spins.", "The band gap is direct, at Γ."]}, "run_times": {"relaxation_and_ground_state": ["The learned potential PET-MAD, first guess at the structure, which DFT may not use (80 atoms): 71 s on 4 vCPUs (Intel Xeon).", "r²SCAN+rVV10 single point, 2 runs (80 atoms, 18 k-points, spin-polarised): 42 to 47 s each on 16 vCPUs (Intel Xeon).", "r²SCAN+rVV10 relaxation, 3 runs (80 atoms): from 44 s (48 k-points, 2 steps) to 65 s (18 k-points, 10 steps) on 16 vCPUs (Intel Xeon), summing to 2.7 min.", "r²SCAN+rVV10 single point with band energies, 2 runs (80 atoms, 18 k-points): 24 s (bands at 23 k-points) and 46 s (bands at 64 k-points) on 16 vCPUs (Intel Xeon).", "Together these used 90 vCPU-minutes."]}}